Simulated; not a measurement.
{"formula": "AgZr4S8", "space_group": "R-3m", "property": "optical response and colour of a metal", "method": {"name": "r²SCAN", "program": "dft", "known_error": "In our tests on 21 metals, its reflectance near 633 nm missed the measured one by 4 percentage points in the median, but by 19 to 28 in copper, TiN and AuAl₂, and in an earlier test by 38 in VN."}, "notes": ["The spectrum is that of independent particles, without local fields or spin–orbit coupling. The free electrons' damping isn't calculated, but taken as 0.1 eV. The transitions between bands are smeared by 0.1 eV, and their lifetimes, which would smooth peaks and dips, are left out.", "A reflectance is a flat surface's at normal incidence, and the colour is that of its mirror reflection in daylight. They and ε are means over polarisations. The film is free-standing and has that mean ε, and the sunlight is AM1.5G. The sphere is far smaller than the wavelength, and a value for a range is a mean over photon energy.", "The lowest plasmon is taken as the first energy at which ε₁ rises through zero with an ε₂ under 2, or under 5 if that zero is sharp. The strongest peak of energy loss can lie far higher."], "structure": {"cell": {"a": 7.343, "c": 19.442}, "sites": [["Ag", "3a", 0, 0, 0], ["Zr", "3b", 0, 0, 0.5], ["Zr", "9d", 0.5, 0, 0.5], ["S", "6c", 0, 0, 0.2416], ["S", "18h", 0.166, 0.834, 0.576]], "relaxed_in": "r²SCAN", "starting_structure": "a calculated one from the Alexandria database"}, "values": {"unscreened_plasma_energy_of_free_electrons_eV": 2.1, "least_unscreened_plasma_energy_over_polarisations_eV": 0.8, "polarisation_of_plasmon_and_onset": "across c", "lowest_plasmon_eV": 0.89, "interband_onset_eV": null, "width_of_clear_window_above_plasmon_eV": 1.01, "reflectance_percent": {"450 nm": 34, "550 nm": 34, "633 nm": 30, "650 nm": 28}, "permittivity_at_633_nm": {"ε1": 11, "ε2": 1.5}, "interband_ε2": {"0.5 eV": 0.54, "0.75 eV": 0.15, "1 eV": 0.01, "1.25 eV": 0.06, "1.5 eV": 0.09, "2 eV": 1.9, "3 eV": 7.3, "5 eV": 6.4}, "colour_CIELAB": {"L*": 64, "a*": -3, "b*": 0, "C*": 3}, "sunlight_absorbed_by_an_opaque_piece_percent": 72, "daylight_through_a_10_nm_film_percent": 50, "width_of_hyperbolic_range_eV": 0.42, "absorption_of_a_small_sphere_in_water_um2_per_um3": {"400 to 700 nm": 8.6, "700 to 1350 nm": 0.66}, "mean_interband_ε2_from_800_to_2500_nm": 0.13}, "ground_state": {"method": "r²SCAN", "program": "dft", "energy_above_hull_meV_per_atom": 55, "magnetic_order": "none"}, "notes_on_the_results": {"notes": ["The free electrons' plasma energy is 2.10 eV (2.5 across c and 0.8 along c). The plasmon is given for light polarised across c, where the crystal conducts best. With the transitions between bands, the lowest plasmon lies at 0.89 eV, where that polarisation's ε₁ rises through zero and ε₂, with the free electrons' part, is 0.93. By axis, the lowest plasmons are: 0.89 eV across c and none under 8 eV (a zero at 0.34 eV is too damped) along c.", "Up to 8 eV, the mean ε₂ of the transitions between bands has local peaks of 8.7 at 2.8 eV and 10 at 5.7 eV. For light polarised across c, the ε₂ of the transitions between bands is already over 1 at 0.3 eV, the lowest energy that is looked at, so no onset is given. But it falls under 1 higher up. Counting only energies below 5 eV, it stays there longest from 0.42 eV, and that stretch ends at 1.90 eV. It stays under 1 from the plasmon up to 1.90 eV, which is a clear window of 1.01 eV.", "At 633 nm, depending on the polarisation, it reflects 32% across c and 25% along c, a contrast of 7 points.", "Between 0.5 and 5 eV, a small sphere of it in water absorbs with its most prominent peak at 0.76 eV, where its cross-section for each volume is 35 μm² per μm³ and ε is −3.4 + 1.5i for the polarisation that absorbs most. The sphere's plasmon needs ε₁ near −3.5 and a small ε₂.", "From 0.41 eV to 0.83 eV the crystal is hyperbolic: ε₁ is negative for one polarisation and positive for another, and in both larger in size than ε₂. The loss matters least at 0.50 eV, where ε is −19 + 5.4i across c and 3.6 + 0.97i along c. Its lower end is set by the positive ε₁, and just beyond it ε is 1.7 + 1.9i along c. Its upper end is set by the negative ε₁, and just beyond it ε is −1.1 + 1.1i across c.", "The remaining notes are on the crystal's structure and ground state.", "Another structure of this formula, one built by analogy with a form of CuZr₄S₈, in space group F-43m, lies 36 meV per atom below the crystal.", "The ground state's Fermi level lies about 0.4 eV above a gap of about 1.1 eV, with 1 electron between them for every 13 atoms."]}, "run_times": {"this_property": ["r²SCAN single point with independent-particle optics (13 atoms, 6×6×6 k-mesh, 165 bands, k·p interpolation between the k-points): 56 s on 4 vCPUs (AMD EPYC)."]}}